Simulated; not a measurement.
{"formula": "AlCrNbO6", "space_group": "P4_2nm", "property": "effective masses", "method": {"name": "r²SCAN+U without spin–orbit coupling or phonons, as the bare bands' conductivity masses, averaged over each edge's carriers at 300 K", "program": "The DFT code and BoltzTraP2 26.3.1"}, "notes": ["A carrier's mass is the harmonic mean over directions.", "The distance to the next band is the least at one k-point, among the states within 0.1 eV of the edge.", "A density-of-states mass is that of one band with both spins which would hold as many carriers.", "The moments are held in their order, which a real crystal may have lost at 300 K. Another order, even of nearly the same energy, can halve or double a heavy mass.", "These masses can depend strongly on the U, and with the same U two codes differed by a quarter in one of our tests. Real carriers in such a crystal may hop as small polarons, which are left out.", "Coordinates of k are in the reciprocal axes of the conventional cell.", "The remaining notes are on the crystal's structure and ground state.", "r²SCAN+U can choose the wrong magnetic order, or give one to a crystal that really has none."], "caution": "Some of these results are doubtful; see the notes after them.", "structure": {"cell": {"a": 4.517, "c": 8.835}, "sites": [["Al", "2a", 0, 0, 0], ["Cr", "2a", 0, 0, 0.3311], ["Nb", "2a", 0, 0, 0.6613], ["O", "4c", 0.1901, 0.1901, 0.1656], ["O", "4c", 0.2021, 0.2021, 0.8377], ["O", "4c", 0.2031, 0.2031, 0.4977]], "relaxed_in": "r²SCAN+U (U = 1 eV on Cr)", "starting_structure": "a calculated one from the Alexandria database"}, "values": {"electron_mass_mₑ": 5.9, "electron_masses_by_direction_mₑ": {"in the ab plane": 6.8, "along c": 4.6}, "electron_density_of_states_mass_mₑ": 7.2, "effective_density_of_conduction_states_at_300_K_per_cm3": 4.9e+20, "conduction_bottom_at": "near k = (0.25, 0, 0)", "distance_to_the_next_conduction_band_of_its_spin_eV": 0.0, "distance_to_the_conduction_bottom_of_the_other_spin_eV": 1.68, "hole_mass_mₑ": 2.3, "hole_masses_by_direction_mₑ": {"in the ab plane": 2.0, "along c": 3.2}, "hole_density_of_states_mass_mₑ": 1.9, "effective_density_of_valence_states_at_300_K_per_cm3": 6.3e+19, "valence_top_at": "Z", "distance_to_the_next_valence_band_of_its_spin_eV": 0.0, "distance_to_the_valence_top_of_the_other_spin_eV": 0.18}, "ground_state": {"method": "r²SCAN+U", "program": "dft", "energy_above_hull_meV_per_atom": 71, "magnetic_order": "ferromagnetic"}, "notes_on_the_results": {"notes": ["Two bands of one spin meet at the valence top, to within 5 meV.", "HSE06 puts the valence top at Γ, so the holes' masses may differ from these.", "The gap of these bands, 0.41 eV, is well under HSE06's, 1.65, but HSE06 can overstate the gaps of such compounds, so either may be the nearer.", "The real crystal may be a metal, without these band edges.", "The remaining notes are on the crystal's structure and ground state.", "In our tests on oxides of tetravalent or pentavalent Cr, so narrow a gap in r²SCAN with a U was typically a quarter of HSE06's. So it may be several times too narrow, though the only one that we could set against measurement was too wide."], "on_the_method": {"known_error": "We have no test on magnets or on bands as narrow as its electrons', whose masses depend strongly on the functional and the U, and whose real carriers often hop as small polarons."}}, "run_times": {"this_property": ["r²SCAN+U single point with band energies, 6 runs (18 atoms, 256 k-points, spin-polarised): from 13 s (bands at 1 k-point) to 71 s (bands at 320 k-points) on 16 vCPUs (AMD EPYC), summing to 3.6 min.", "BoltzTraP2, band interpolation and Boltzmann transport (18 atoms, 8 bands, 325 irreducible k-points): 6 s on 4 vCPUs (AMD EPYC).", "Together these used 58 vCPU-minutes."]}}